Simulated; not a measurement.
{"material": "amorphous Sb₃₂Si₁₃Te₅₅", "nominal_atomic_percent": {"Sb": 32.0, "Si": 13.0, "Te": 55.0}, "how_its_cells_were_made": "A learned potential (a NEP) cooled 6 melts of about 100 atoms (starting temperature 1200 K) at 0.7 K/ps, under 0.3 GPa, and another, PET-MAD, annealed them. VASP, in r²SCAN+rVV10 without spin, then relaxed each glass's atoms and volume at 0 K. The melts were cooled under a load, which was chosen to bring six trial glasses near their measured densities. So fast a quench leaves more disorder than a real glass has, and the composition may really crystallise or unmix.", "cell": "Number 5 of 6. One cell's values scatter about the glass's.", "atoms_in_the_cell": {"Sb": 32, "Si": 13, "Te": 55}, "structure": {"method": "A learned potential's quench, last relaxed in r²SCAN+rVV10 by our DFT code.", "cubic_cell_side_angstrom": 15.237, "positions_angstrom": {"Sb": [[4.53, 1.48, 4.51], [2.14, 10.12, 8.34], [13.63, 10.9, 7.21], [12.03, 14.66, 8.4], [0.88, 8.52, 12.47], [13.87, 2.51, 10.89], [3.38, 2.38, 10.86], [9.21, 4.94, 2.62], [13.44, 8.62, 11.41], [5.43, 12.3, 9.09], [6.72, 9.72, 5.16], [0.13, 6.57, 14.53], [13.11, 13.83, 4.25], [13.45, 4.96, 4.45], [12.04, 11.02, 12.22], [2.12, 1.46, 2.18], [9.82, 11.83, 5.82], [0.53, 14.15, 9.77], [2.08, 12.88, 4.87], [14.56, 2.25, 1.61], [14.46, 13.69, 6.98], [10.18, 12.8, 0.86], [9.97, 6.07, 8.29], [10.3, 0.71, 13.01], [7.15, 0.42, 5.6], [2.5, 7.04, 4.26], [12.54, 7.29, 7.83], [4.44, 6.26, 6.4], [7.49, 8.62, 9.69], [2.4, 13.96, 1.23], [1.17, 10.29, 14.76], [5.85, 10.7, 13.15]], "Si": [[4.95, 8.95, 1.61], [10.68, 1.57, 1.88], [4.32, 6.2, 10.35], [8.58, 8.41, 0.55], [11.24, 1.81, 4.14], [5.74, 6.84, 2.16], [8.69, 2.39, 9.52], [11.72, 8.88, 15.11], [10.61, 3.77, 9.41], [3.97, 13.58, 12.31], [13.94, 5.1, 8.17], [2.11, 1.62, 13.04], [8.44, 1.19, 1.32]], "Te": [[5.16, 14.88, 10.51], [7.95, 14.12, 2.14], [2.82, 12.88, 7.86], [7.26, 6.26, 0.21], [6.25, 5.23, 9.03], [11.26, 3.84, 0.96], [3.62, 9.63, 3.62], [14.95, 5.18, 10.44], [7.38, 3.81, 11.21], [3.54, 11.21, 11.54], [3.68, 8.75, 14.68], [7.02, 6.92, 4.35], [12.54, 2.91, 7.99], [12.82, 7.61, 5.06], [0.1, 8.45, 1.4], [12.14, 14.91, 1.01], [9.85, 7.4, 10.75], [7.05, 10.34, 1.33], [1.14, 1.68, 9.16], [5.64, 7.88, 11.75], [13.19, 14.58, 11.04], [7.93, 1.77, 14.15], [7.78, 11.21, 10.88], [0.35, 4.72, 6.31], [12.02, 11.22, 4.08], [9.18, 0.12, 10.47], [6.81, 2.13, 7.79], [0.07, 4.94, 2.27], [3.74, 3.42, 6.45], [14.88, 10.82, 9.79], [9.56, 13.19, 13.43], [5.04, 9.37, 7.4], [7.1, 2.9, 2.6], [13.1, 11.06, 14.77], [10.9, 12.02, 8.48], [15.11, 2.66, 13.54], [3.72, 5.38, 2.3], [12.6, 6.84, 13.79], [4.41, 13.35, 3.16], [3.61, 2.08, 14.99], [9.69, 9.41, 13.66], [13.81, 1.7, 4.33], [3.34, 4.91, 12.25], [9.18, 9.2, 6.57], [1.57, 14.36, 12.81], [10.6, 14.98, 5.42], [11.27, 3.69, 11.84], [10.17, 3.83, 5.16], [6.82, 13.03, 6.63], [10.55, 8.11, 2.1], [1.99, 0.46, 5.38], [0.77, 9.67, 5.96], [2.55, 6.51, 8.57], [0.24, 12.59, 2.5], [5.38, 13.35, 14.34]]}}, "density": {"method": "The volume that VASP's r²SCAN+rVV10 gave after the learned potential's quench.", "known_error": "It was about 4% under the measured density in 32 chalcogenide glasses and films.", "g_per_cm3": 5.29}, "thermal_conductivity": {"method": "Calculated by the harmonic theory of Allen and Feldman, in r²SCAN+rVV10 without spin, by our plane-wave PAW DFT code. That relaxed the cell's atoms again at its volume, to 0.003 eV/Å, and found its force constants by perturbation theory, at 300 eV and Γ. They were interpolated to 4×4×4 wavevectors, with the long-ranged forces of the Born charges. A mode's diffusivity sums its couplings to the others by the heat flux, and we gave that sum's delta function a Gaussian's standard deviation of 0.3 meV, which is four spacings of the lower half of the modes. The modes have Bose–Einstein statistics, and the structure is frozen at every temperature. Anharmonicity, the long free paths of sound waves, any electrons' heat and a film's interfaces are left out.", "known_error": "It usually reads low, and it failed its check on changes. For about 35 chalcogenide glasses and films at room temperature, it gave a median of about 0.75 of the measured value, and 0.6 to 1.15 for eight in ten. Most bulk selenides read about 0.7, as did Ge₂Sb₂Te₅, the best-measured film, while one laboratory's films and two Te-rich glasses mostly read high. It followed the changes among bulk Ge–Ga–Se glasses, but among like tellurides it did worse than assuming none. Other temperatures are unchecked, and many such glasses soften or crystallise below 600 K.", "at_300_k_w_per_m_k": 0.136, "along_x_y_and_z_at_300_k_w_per_m_k": [0.147, 0.131, 0.129], "by_temperature_w_per_m_k": {"100 K": 0.128, "150 K": 0.132, "200 K": 0.134, "250 K": 0.135, "300 K": 0.136, "400 K": 0.136, "500 K": 0.137, "600 K": 0.137}}, "dielectric_response": {"method": "Perturbation theory in r²SCAN+rVV10 by our DFT code, on one shifted k-point, with the ions' part from the harmonic modes at Γ. One soft mode can dominate that part in a cell.", "known_error": "These weren't checked against measurements, and defect levels in a quenched cell's gap can inflate them. In 99 chalcogenide cells the electronic constant was a median 6% above that of a method in VASP, and the static one 9%. In this cell, the program warned that the k-points may be too few for this response.", "electronic_dielectric_constant": 16.6, "static_dielectric_constant": 33.7, "mean_born_charges_e": {"Sb": 2.51, "Si": 1.64, "Te": -1.85}}, "run_times": ["r²SCAN+rVV10 relaxation, perturbation theory with a field and Allen–Feldman sums in our DFT code (100 atoms): 2,904 s on 16 vCPUs (AMD EPYC)."]}